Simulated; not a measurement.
{"subject": "Diffusion of one Zr adatom on Au(100)", "series": ["Adatoms on Au(100), in which the adatom changes", "Zr adatoms on metals' fcc (100) faces, in which the substrate's metal changes"], "substrate": "The cell has Au₈₀ and one adatom, in 11.60 × 11.60 Å at 90°, and is 23.7 Å high. It was cut from the fcc crystal (a = 4.101 Å in r²SCAN+rVV10), with close-packed rows along x, and its lowest 32 atoms are held. The clean slab was relaxed in each semilocal method, also from one random shake, which found nothing lower by over 0.02 eV. No other reconstruction was tried, whatever the real face does.", "method": {"r²SCAN+rVV10": "Plane-wave PAW in the DFT code, with a cutoff of 450 eV (the middle of a smooth one), 3 × 3 k-points centred on Γ, Gaussian smearing of 0.15 eV extrapolated to zero, and a dipole correction. Spin is collinear, with a free moment. Each site and saddle is converged to 0.03 eV/Å on DFT's own forces, and each saddle's DFT curvature along its path is negative or nearly zero, unless a doubt says otherwise. Forces had an SCF tolerance of 1e-6 eV an atom, which is looser than the default. Each energy had the default, and the program's search for lower electronic states.", "PBEsol": "Converged in the same way at its own lattice constant (-0.4%), with a cutoff of 420 eV. Its points began at r²SCAN+rVV10's, and it had no search of its own for other sites or paths.", "RPBE": "Converged in the same way at its own lattice constant (+2.4%), with a cutoff of 420 eV. r²SCAN+rVV10's points didn't give its barriers, so it had a search of its own, from those paths.", "search": "The learned potential PET-MAD-S v1.6.0 and then PET-OMAD-S v1.0.0, corrected to this case's 20 r²SCAN+rVV10 points, proposed the structures. From 5 unlike places it found 1 site and traced 1 path between sites, and 2 exchanges with one surface atom, of which DFT followed the lowest if it came within about 0.6 eV of the hops. Every energy here is DFT's, but which sites a saddle joins, and the stability of each point in other directions, rest on that corrected potential.", "left_out": "The energies have no zero-point or thermal part, and no spin–orbit coupling. The cell is neutral, and the surface has no defects but those named."}, "known_errors": ["Against 87 measured barriers on flat faces, mostly of metals, r²SCAN+rVV10's median error is 26% (0.08 eV), more often too high than too low, which misses our mark of 20%. Between cases that share an adatom or a substrate and differ by over 0.1 eV, it has the right order in 169 of 186 pairs, with a mean error of 47% of the mean difference. The measurements have errors too, and those of different laboratories sometimes differ severalfold. On the 67 that all three have, the median errors are 25% in r²SCAN+rVV10, 26% in PBEsol and 19% in RPBE.", "Against 26 measured adsorption energies of metal atoms, nearly all on metals, r²SCAN+rVV10's median error is 26% (0.53 eV; always guessing the measured median gives 15%), and it binds too strongly in 21. That misses our mark of 10%.", "A harder search from other starts, begun on another potential, was made for 24 random cases of this sort. It changed none of 31 barriers by over 0.03 eV, and 2 more had a value in only one of the searches. Rearranged structures are only met by chance, and it met one over 0.1 eV below the usual search's lowest in 1 of those cases. In one its lowest site was 1.6 eV (20%) higher.", "In 15 random cases on flat metals, two more layers with a finer k-mesh and more vacuum changed barriers by a mean of 0.01 eV (2% of their mean size) and at most 0.03 eV, and adsorption energies by a mean of 0.04 eV (1% or less of their mean size) and at most 0.14 eV. In 1 case the larger cell gave no barrier. In one more the two cells' lowest sites were unlike structures, 2.8 eV apart.", "In 11 random cases on flat metals, a wider cell changed barriers by a mean of 0.01 eV (3% of their mean size) and at most 0.07 eV, and adsorption energies by a mean of 0.04 eV (1% of their mean size) and at most 0.11 eV. In one more the two cells' lowest sites were unlike structures, 1.1 eV apart."], "meanings": "An adsorption energy is from the clean slab and the free atom, and is negative where the atom binds. A barrier for hopping is the highest saddle on the lowest route that was found from the adatom's lowest site to a copy of it, less that site's energy. A structure counts as rearranged, and not as a site, if an atom of the slab has left its place, or if the adatom lies over 2 Å below where it would touch the slab from above (by covalent radii). In an exchange the adatom takes a surface atom's place, and that atom becomes the adatom. Its barrier also counts from the lowest site.", "doubts": ["Some of these results are doubtful; see the notes after them."], "energies_eV": {"barrier for hopping, in the easiest direction": {"r²SCAN+rVV10": 1.41, "PBEsol": 1.401}, "barrier for exchange with a surface atom": {"r²SCAN+rVV10": 0.046, "PBEsol": 0.087, "RPBE": 0.005}, "adsorption energy": {"r²SCAN+rVV10": -5.651, "PBEsol": -6.444, "RPBE": -5.193}, "energy after an exchange, from the adatom's lowest site": {"r²SCAN+rVV10": -1.268}}, "not_found": ["RPBE has no barrier for hopping in the easiest direction, as it didn't converge on a saddle at the top of the path.", "The adsorption energy in the rearranged structure isn't given in r²SCAN+rVV10, as a structure that it uses has a whole endless row of the surface slid along, which only so small a cell allows."], "agreement_between_methods": ["The barrier for hopping spans 0.009 eV among these 2 methods, or 1% of their mean size.", "The adsorption energy spans 1.251 eV among these 3 methods, or 22% of their mean size.", "Of the easiest hop and exchange, exchange is lower in r²SCAN+rVV10 and PBEsol.", "They agree on the sign of each energy that more than one of them gives."], "rates_per_second": {"about": "At 25, 100, 250 and 400 °C, for crossing one copy of that saddle from the site that its barrier counts from, by transition-state theory with no tunnelling or recrossing. Every method takes r²SCAN+rVV10's prefactors, which treat the adatom alone, on a held slab, as a quantum harmonic oscillator. The prefactors haven't been checked against measurements, and an error of 0.1 eV in a barrier changes a rate 49-fold at 25 °C and 5.6-fold at 400 °C.", "hopping, in the easiest direction": {"prefactor": "4.3e12, 4.2e12, 4.2e12, 4.2e12 (from vibrations of 4.6, 4.8 and 4.8 THz at the site, and 4.9 and 5.2 THz across the saddle)", "r²SCAN+rVV10": "6.3e-12, 3.8e-7, 1.1e-1, 1.2e2", "PBEsol": "8.9e-12, 5.1e-7, 1.3e-1, 1.4e2", "fastest_over_slowest": "1.4, 1.3, 1.2, 1.2"}, "exchange with a surface atom": {"prefactor": "4.3e12, 4.2e12, 4.2e12, 4.2e12 (assumed to be that for hopping in the easiest direction, so these rates may be tenfold off or more)", "note": "The barrier is under 3 kT from 25 °C in r²SCAN+rVV10 and RPBE, and from 100 °C in PBEsol. The motion is then no longer by separate hops, and the rate is only a scale.", "r²SCAN+rVV10": "7.1e11, 1.0e12, 1.5e12, 1.9e12", "PBEsol": "1.4e11, 2.8e11, 6.1e11, 9.4e11", "RPBE": "3.5e12, 3.6e12, 3.8e12, 3.9e12", "fastest_over_slowest": "24, 13, 6.2, 4.1"}}, "routes_in_r²SCAN+rVV10": {"barrier for hopping, in the easiest direction": "Routes of this height span the whole plane. On the corrected potential one of them has 1 move, of 2.9 Å, and advances by (-2.9, 0.0) Å.", "barrier for exchange with a surface atom": "On the corrected potential the Au atom that is pushed out ends 4.1 Å from where the adatom was."}, "sites_and_saddles_in_r²SCAN+rVV10": {"lowest site": {"place": "a fourfold hollow", "nearest_neighbours_A": "4 Au at 2.63, 1 Au at 2.91", "height_over_the_clean_slab's_outermost_atom_A": 1.24, "most_displaced_atom_of_the_slab": "Au, by 0.37 Å", "adatom's_Bader_charge_e": 1.71, "adatom's_Hirshfeld_moment_muB": 0.0, "change_in_the_work_function_eV": -0.7, "atoms_around_the_adatom_A": "Zr 0.00 0.00 0.00; Au -1.69 -1.69 -1.10; Au -1.69 1.69 -1.10; Au 1.69 -1.69 -1.10; Au 1.69 1.69 -1.10; Au 0.00 0.00 -2.91"}, "saddle of the hop": {"energy_over_the_lowest_site_eV": 1.41, "place": "a bridge", "nearest_neighbours_A": "2 Au at 2.51", "height_over_the_clean_slab's_outermost_atom_A": 1.55, "most_displaced_atom_of_the_slab": "Au, by 0.42 Å", "adatom's_Bader_charge_e": 1.52, "adatom's_Hirshfeld_moment_muB": 0.82, "cell's_moment_muB": 1.05, "change_in_the_work_function_eV": -0.84, "adatom's_rough_share_of_the_motion_along_the_path": 0.86, "atoms_around_the_adatom_A": "Zr 0.00 0.00 0.00; Au -1.84 -0.01 -1.70; Au 1.84 0.01 -1.70; Au -1.41 2.78 -1.39; Au 1.41 -2.78 -1.39; Au -1.41 -2.79 -1.39; Au 1.42 2.79 -1.39; Au 0.00 1.42 -3.56; Au 0.00 -1.42 -3.56"}, "saddle of the exchange": {"energy_over_the_lowest_site_eV": 0.046, "nearest_neighbours_A": "1 Au at 2.61, 2 Au at 2.62, 1 Au at 2.70, 1 Au at 2.83", "height_over_the_clean_slab's_outermost_atom_A": 1.13, "most_displaced_atom_of_the_slab": "Au, by 0.93 Å, with its neighbours 1 Zr at 2.61, 2 Au at 2.67 Å", "adatom's_Bader_charge_e": 1.75, "adatom's_Hirshfeld_moment_muB": 0.0, "change_in_the_work_function_eV": -0.57, "adatom's_rough_share_of_the_motion_along_the_path": 0.17, "atoms_around_the_adatom_A": "Zr 0.00 0.00 0.00; Au -1.80 -1.80 -0.58; Au 1.84 -1.55 -1.04; Au -1.55 1.84 -1.04; Au 1.77 1.77 -1.02; Au 0.12 0.12 -2.83; Au 0.16 -2.70 -3.09; Au -2.70 0.17 -3.09"}, "end of the exchange": {"energy_over_the_lowest_site_eV": -1.268, "nearest_neighbours_A": "1 Au at 2.68, 1 Au at 2.81, 1 Au at 2.82, 1 Au at 2.87, 2 Au at 2.88, 1 Au at 2.90, 2 Au at 3.02", "height_over_the_clean_slab's_outermost_atom_A": 0.03, "most_displaced_atom_of_the_slab": "Au, by 2.66 Å, with its neighbours 1 Zr at 2.68, 1 Au at 2.75, 1 Au at 2.76, 1 Au at 2.79 Å", "place": "in the place of the atom that it pushed out", "adatom's_Bader_charge_e": 1.91, "adatom's_Hirshfeld_moment_muB": 0.0, "change_in_the_work_function_eV": -0.15, "atoms_around_the_adatom_A": "Zr 0.00 0.00 0.00; Au -1.45 1.45 1.72; Au 2.81 0.05 0.01; Au -0.06 -2.82 0.01; Au -1.46 1.46 -2.00; Au -1.48 -1.38 -2.04; Au 1.38 1.48 -2.05; Au 1.39 -1.39 -2.13; Au 0.10 3.02 0.06; Au -3.02 -0.10 0.06; Au 2.80 -2.80 -0.02; Au 2.91 2.93 -0.01; Au -2.93 -2.91 -0.01; Au -0.05 0.04 -4.14"}, "rearranged structure": {"energy_over_the_lowest_site_eV": -0.888, "nearest_neighbours_A": "2 Au at 2.72, 2 Au at 2.82, 1 Au at 2.84, 1 Au at 2.85, 1 Au at 2.90, 1 Au at 2.91, 1 Au at 2.93, 1 Au at 2.95", "height_over_the_clean_slab's_outermost_atom_A": -0.04, "most_displaced_atom_of_the_slab": "Au, by 2.94 Å, with its neighbours 1 Au at 2.75, 1 Au at 2.76, 1 Au at 2.82, 1 Au at 2.87, 1 Au at 2.89, 2 Au at 2.91, 1 Au at 2.94 Å", "adatom's_Bader_charge_e": 1.93, "adatom's_Hirshfeld_moment_muB": 0.0, "change_in_the_work_function_eV": -0.03, "atoms_around_the_adatom_A": "Zr 0.00 0.00 0.00; Au 1.57 1.82 1.29; Au -1.15 2.01 1.44; Au 1.46 -1.19 -2.10; Au -1.68 -2.22 0.43; Au 1.04 -2.61 0.45; Au -1.45 -1.17 -2.15; Au 1.44 1.73 -1.84; Au -2.89 0.29 0.07; Au 2.90 -0.34 0.25; Au -1.34 1.79 -1.92; Au 0.03 0.34 -4.06"}}, "in_the_other_searches": {"RPBE": {"lowest site": {"place": "a fourfold hollow", "nearest_neighbours_A": "4 Au at 2.67, 1 Au at 2.84", "size_of_the_adatom's_moment_muB": 0.0}}}, "clean_surface": {"work_function_eV": {"r²SCAN+rVV10": 5.12, "PBEsol": 5.16, "RPBE": 4.89}, "top_layer's_d_band_centre_from_the_Fermi_level_eV": {"r²SCAN+rVV10": {"Au": -3.55}}}, "free_atom": {"moment_muB": {"r²SCAN+rVV10": 4.0, "PBEsol": 4.0, "RPBE": 2.0}, "note": "Each is that method's lowest state, while the real atom has 2 unpaired electrons (by ASE's table)."}, "notes_on_the_results": {"doubts": ["The search met a structure in which the atom has gone beneath the surface, or displaced or reacted with its atoms, and which is 0.89 eV lower in r²SCAN+rVV10 and 1.44 eV lower in RPBE. So any barriers are those of a metastable adatom, and the barrier to that structure, which wasn't calculated, may be lower.", "At the rearranged structure an atom far from the adatom has moved by 2.0 Å, so its energy probably depends on the cell's size."]}, "run_times": ["r²SCAN+rVV10 relaxation of a bulk metal in the DFT code (1 atoms): 8 s on 8 vCPUs (AMD EPYC).", "r²SCAN+rVV10 relaxation of a clean slab (80 atoms): 464 s on 16 vCPUs (AMD EPYC).", "search for sites and paths on the learned potential PET-MAD-S v1.6.0 (81 atoms): 422 s on 8 vCPUs (AMD EPYC).", "r²SCAN+rVV10 single points that steer the search in the DFT code, 5 runs (81 atoms): 13 to 22 s each on one H100.", "search for sites and paths on the learned potential PET-OMAD-S v1.0.0, corrected to the DFT points so far, 5 runs (81 atoms): 106 to 393 s each on 8 vCPUs (AMD EPYC, Intel Xeon).", "r²SCAN+rVV10 points that settle a minimum, and its search for lower states, in the DFT code, 3 runs (81 atoms): 44 to 57 s each on one H100.", "r²SCAN+rVV10 points that settle a saddle, and its search for lower states, in the DFT code, 2 runs (81 atoms): 56 to 62 s each on one H100.", "r²SCAN+rVV10 single point of a clean slab, with the search for lower states, in the DFT code (80 atoms): 709 s on 16 vCPUs (Intel Xeon).", "r²SCAN+rVV10 states of a free atom in the DFT code (1 atoms): 291 s on 8 vCPUs (AMD EPYC).", "r²SCAN+rVV10 single points for the adatom's vibrations in the DFT code, 2 runs (81 atoms): 28 to 64 s each on one H100.", "PBEsol relaxation of a bulk metal in the DFT code (1 atoms): 7 s on 8 vCPUs (AMD EPYC).", "PBEsol relaxation of a clean slab, 2 runs (80 atoms): 29 to 380 s each on 16 vCPUs (AMD EPYC, Intel Xeon).", "PBEsol single point of a clean slab, with the search for lower states, in the DFT code (80 atoms): 315 s on 16 vCPUs (Intel Xeon).", "PBEsol states of a free atom in the DFT code (1 atoms): 100 s on 8 vCPUs (AMD EPYC).", "PBEsol points that settle a minimum, and its search for lower states, in the DFT code (81 atoms): 31 s on one H100.", "PBEsol points that settle a saddle, and its search for lower states, in the DFT code, 2 runs (81 atoms): 44 s each on one H100.", "RPBE relaxation of a bulk metal in the DFT code (1 atoms): 7 s on 8 vCPUs (AMD EPYC).", "RPBE relaxation of a clean slab, 2 runs (80 atoms): 28 to 1,158 s each on 16 vCPUs (AMD EPYC, Intel Xeon).", "RPBE single point of a clean slab, with the search for lower states, in the DFT code (80 atoms): 595 s on 16 vCPUs (Intel Xeon).", "RPBE states of a free atom in the DFT code (1 atoms): 22 s on 8 vCPUs (AMD EPYC).", "RPBE points that settle a minimum, and its search for lower states, in the DFT code, 2 runs (81 atoms): 41 to 46 s each on one H100.", "RPBE points that settle a saddle, and its search for lower states, in the DFT code, 6 runs (81 atoms): 38 to 73 s each on one H100.", "RPBE single points that steer the search in the DFT code, 5 runs (81 atoms): 11 to 17 s each on one H100.", "search for sites and paths on the learned potential PET-OMat-S v1.0.0, corrected to the DFT points so far, 5 runs (81 atoms): 166 to 480 s each on 8 vCPUs (AMD EPYC)."]}